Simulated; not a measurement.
{"formula": "C14H13N5OZn", "space_group": "P-1", "property": "relaxed structure and formation energy", "method": {"name": "r²SCAN+rVV10", "program": "dft", "known_error": "On molecular and organic crystals with hydrogen in our tests, none with a Hubbard U, it put 14 formation energies 0.1 eV per atom below their measured enthalpies, and made volumes 5% too small, on average. Its competing phases and elements may have used one too. Put on one zero, their energies agreed within 0.13 meV per atom in nine of ten, but about one magnetic run in fifty ended in another state."}, "notes": ["The hull is built from a list of measured and predicted phases of these elements, in the same method. Most of those were relaxed by a learned potential and then loosely by DFT, which in a few left the potential's cell as it was.", "The formation energy leaves out zero-point energy, which matters with so much hydrogen.", "An organic compound can lie far above the hull and still keep, since its bonds change only over high barriers.", "The groups are judged by their atoms' distances, and leave out bonds to metals.", "A label such as C1 counts that element's sites, in the structure's order.", "The formation energy is relative to hcp Zn, graphite, O₂ molecules, N₂ molecules and H₂ molecules.", "Our list of phases has no other structure of this formula, so none was compared.", "r²SCAN makes azides too stable beside N₂. In our tests without dispersion, 11 metal azides all came out below their measured formation enthalpies (Gray and Waddington, 1956, Proc. R. Soc. Lond. A 235, 106), by 0.5 to 1.1 eV for each N₃ group. So an azide can seem stable though the real one would release energy by giving off N₂.", "The gap in r²SCAN+rVV10 is typically 20 to 30% too narrow, by our tests."], "values": {"formation_energy_eV_per_atom": -0.052, "energy_above_hull_meV_per_atom": 234, "cohesive_energy_eV_per_atom": 4.96, "band_gap_eV": 2.6, "gap_is_direct": true, "least_direct_gap_eV": 2.6, "density_g_per_cm3": 1.72, "volume_Å3_per_atom": 9.45, "magnetic_order": "none", "covalent_groups_of_non_metals_per_formula_unit": {"C14H13N2O": 1, "N3": 1}, "dimensions_of_bonding": 1, "is_polar": false, "nearest_neighbours_Å": {"C–H": 1.08, "N–N": 1.15, "C–N": 1.28, "C–O": 1.32, "C–C": 1.38, "Zn–N": 2.08}, "neighbours": {"Zn": "4 N at 2.08 to 2.30 Å and 2 O at 2.08 and 2.13 Å [ZnN₄O₂ octahedron, uneven bonds, angles 77 to 105°]", "C1 and C7": "1 H at 1.08 to 1.10 Å, 1 N at 1.28 to 1.34 Å and 1 C at 1.38 to 1.44 Å (N–C–C 122 to 125°)", "C2, C3, C4, C8, C10, C12 and C13": "1 H at 1.08 to 1.09 Å and 2 C at 1.38 to 1.41 Å (C–C–C 118 to 122°)", "C5": "1 N at 1.34 Å and 2 C at 1.39 and 1.51 Å", "C6": "1 H at 1.10 Å, 1 N at 1.45 Å and 2 C at 1.51 and 1.53 Å", "C9": "3 C (1 at 1.40, 1 at 1.43 and 1 at 1.44 Å)", "C11": "1 O at 1.32 Å and 2 C at 1.41 and 1.43 Å", "C14": "3 H at 1.09 Å and 1 C at 1.53 Å", "O": "1 C at 1.32 Å and 2 Zn at 2.08 and 2.13 Å", "N1": "1 N at 1.19 Å and 2 Zn at 2.08 and 2.30 Å", "N2": "2 C at 1.34 Å (119° apart) and 1 Zn at 2.13 Å", "N3": "2 N at 1.15 and 1.19 Å (177° apart)", "N4": "1 N at 1.15 Å", "N5": "2 C at 1.28 and 1.45 Å (119° apart) and 1 Zn at 2.10 Å", "H1, H2, H3, H4, H5, H6, H7, H8, H9, H10, H11, H12 and H13": "1 C at 1.08 to 1.10 Å"}, "shortest_distances_of_other_pairs_Å": {"Zn–Zn": 3.19}, "lowest_mixture_of_other_formulas": [{"formula": "NH3", "space_group": "P2_13", "share_of_atoms": 0.471, "formation_energy_eV_per_atom": -0.365, "structure_is_from": "the Materials Project"}, {"formula": "C", "share_of_atoms": 0.397}, {"formula": "C3H6N6", "space_group": "P2_1/c", "share_of_atoms": 0.073, "formation_energy_eV_per_atom": -0.23}, {"formula": "ZnO", "space_group": "P6_3mc", "share_of_atoms": 0.059, "formation_energy_eV_per_atom": -1.665, "structure_is_from": "the Materials Project"}], "energy_above_that_mixture_meV_per_atom": 234}, "structure": {"cell": {"a": 6.044, "b": 10.413, "c": 11.253, "alpha": 67.3, "beta": 87.41, "gamma": 79.67}, "sites": [["Zn", "2i", 0.2431, 0.0493, 0.0248], ["C", "2i", 0.0164, 0.9541, 0.7317], ["C", "2i", 0.0538, 0.3045, 0.2496], ["C", "2i", 0.0652, 0.773, 0.6476], ["C", "2i", 0.1022, 0.9043, 0.6385], ["C", "2i", 0.1331, 0.2477, 0.1589], ["C", "2i", 0.2738, 0.3252, 0.049], ["C", "2i", 0.3038, 0.3358, 0.8368], ["C", "2i", 0.307, 0.3853, 0.6077], ["C", "2i", 0.3401, 0.2843, 0.7344], ["C", "2i", 0.3462, 0.3489, 0.502], ["C", "2i", 0.4171, 0.1389, 0.7567], ["C", "2i", 0.4281, 0.2072, 0.5234], ["C", "2i", 0.4662, 0.1054, 0.6471], ["C", "2i", 0.4946, 0.679, 0.8977], ["O", "2i", 0.4421, 0.0379, 0.8726], ["N", "2i", 0.0946, 0.8701, 0.0876], ["N", "2i", 0.0986, 0.1207, 0.1692], ["N", "2i", 0.1592, 0.7454, 0.1348], ["N", "2i", 0.2109, 0.6239, 0.1796], ["N", "2i", 0.3012, 0.2578, 0.9569], ["H", "2i", 0.0388, 0.056, 0.7293], ["H", "2i", 0.0884, 0.407, 0.2389], ["H", "2i", 0.1278, 0.7325, 0.5746], ["H", "2i", 0.1941, 0.9682, 0.56], ["H", "2i", 0.1894, 0.4361, 0.0034], ["H", "2i", 0.2489, 0.4951, 0.5938], ["H", "2i", 0.2793, 0.4511, 0.8064], ["H", "2i", 0.3171, 0.4289, 0.4053], ["H", "2i", 0.3934, 0.6215, 0.9763], ["H", "2i", 0.4094, 0.7886, 0.8537], ["H", "2i", 0.4611, 0.1766, 0.4415], ["H", "2i", 0.4712, 1.0046, 0.3367], ["H", "2i", 0.4869, 0.3692, 0.1737]], "relaxed_in": "r²SCAN+rVV10", "before_relaxation": {"source": "a measured one from the Crystallography Open Database", "space_group": "P-1", "cell": {"a": 6.207, "b": 10.548, "c": 11.406, "alpha": 67.65, "beta": 87.4, "gamma": 79.83}, "sites": [["Zn", "2i", 0.2487, 0.0461, 0.026], ["C", "2i", 0.011, 0.9495, 0.7326], ["C", "2i", 0.0571, 0.3052, 0.2457], ["C", "2i", 0.0575, 0.7687, 0.6542], ["C", "2i", 0.0952, 0.8974, 0.645], ["C", "2i", 0.1383, 0.2466, 0.1578], ["C", "2i", 0.2757, 0.322, 0.052], ["C", "2i", 0.3083, 0.332, 0.8413], ["C", "2i", 0.3129, 0.3791, 0.6137], ["C", "2i", 0.3416, 0.2791, 0.7394], ["C", "2i", 0.3503, 0.3428, 0.5106], ["C", "2i", 0.4164, 0.1385, 0.7593], ["C", "2i", 0.4248, 0.2025, 0.5322], ["C", "2i", 0.4604, 0.1056, 0.6513], ["C", "2i", 0.4969, 0.6842, 0.8979], ["O", "2i", 0.4434, 0.0399, 0.8757], ["N", "2i", 0.0949, 0.8721, 0.0868], ["N", "2i", 0.1024, 0.1211, 0.1687], ["N", "2i", 0.1574, 0.75, 0.1345], ["N", "2i", 0.2039, 0.6303, 0.1788], ["N", "2i", 0.2995, 0.2557, 0.9587], ["H", "2i", 0.0329, 0.0376, 0.7238], ["H", "2i", 0.0809, 0.3932, 0.2361], ["H", "2i", 0.1094, 0.7331, 0.5933], ["H", "2i", 0.1775, 0.948, 0.5792], ["H", "2i", 0.2047, 0.4193, 0.0112], ["H", "2i", 0.2672, 0.4723, 0.6009], ["H", "2i", 0.2924, 0.4277, 0.8192], ["H", "2i", 0.3268, 0.4094, 0.4286], ["H", "2i", 0.4111, 0.6346, 0.9667], ["H", "2i", 0.4262, 0.7795, 0.8596], ["H", "2i", 0.4502, 0.1754, 0.4634], ["H", "2i", 0.4839, 0.9861, 0.3379], ["H", "2i", 0.4895, 0.3576, 0.1642]]}}, "measured": ["Measured at an unlisted temperature: a = 6.207 Å, b = 10.548 Å, c = 11.406 Å, α = 67.65°, β = 87.40° and γ = 79.83° (Inorganica Chimica Acta 393, 210, 2012; COD 1512727). The relaxed volume is 5.5% smaller. In the measured cell, the relaxed fractional coordinates put every atom but H within 0.10 Å of its measured place, and every H within 0.28 Å. A measured place of H is often rough, above all where it was found with X-rays, which hardly see H and put it too near the atom that it is bonded to."], "notes_on_the_results": {"notes": ["DFT reaches this structure both by itself and after a learned potential has taken the relaxation's first steps. No distortion of lower symmetry was looked for, except any that an order of spins or orbitals brings, so the crystal may be unstable against one.", "Its volume ends 5% smaller than in the measured structure from which it began. The calculation leaves out thermal and zero-point expansion.", "Through its 2 O and 4 N, Zn shares edges with 2 Zn. That count leaves out C.", "The strongest bonds, judged by their lengths, form chains, and the shortest contact between those is N–H at 2.34 Å. Between atoms other than H it is C–C at 3.15 Å.", "No moments survive from a start with parallel spins.", "The band gap is direct, at the zone-boundary point k = (0, 0.5, 0). The valence bands are as high at a point near k = (0.15, −0.14, 0.18), to within 0.01 eV. Here k is in the reciprocal axes of the conventional cell."]}, "run_times": {"relaxation_and_ground_state": ["The learned potential PET-MAD, first guess at the structure, which DFT may not use (68 atoms): 36 s on 4 vCPUs (AMD EPYC).", "r²SCAN+rVV10 single point, 2 runs (68 atoms, 16 k-points, spin-polarised): 19 to 20 s each on 16 vCPUs (AMD EPYC).", "r²SCAN+rVV10 relaxation, 3 runs (68 atoms): from 27 s (12 k-points, 11 steps) to 53 s (16 k-points, 15 steps) on 16 vCPUs (AMD EPYC), summing to 1.9 min.", "r²SCAN+rVV10 single point with band energies, 3 runs (68 atoms, 16 k-points): from 15 s (bands at 15 k-points) to 30 s (bands at 82 k-points) on 16 vCPUs (AMD EPYC), summing to 62 s.", "Together these used 59 vCPU-minutes."]}}